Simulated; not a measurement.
{"step": "N(CH3)3* → CH3N(CH2)CH3* + H*", "face": "RuAl(100)", "about": "Part of a network of reactions for the thermal atomic layer deposition of RuAl on itself. The slab was cut from the crystal at rev-vdW-DF2's lattice (a = 2.993 Å), and is 8.8 Å thick, with its lowest 57% of atoms held and Al outermost. In rev-vdW-DF2 it had the lowest surface energy of 8 endings of 5 low-index faces that aren't polar, each in its smallest cell, at chemical potentials midway between those of the film's equilibria with its two neighbouring solids. In rev-vdW-DF2's tests of this slab with Cl, CO and an adatom, a finer k-mesh than the energies' moved an energy of adsorption by up to 0.02 eV (0.9%), a wider cell (where the site was the same) by 0.02 eV (0.9%), and more held layers by 0.02 eV (1.2%), where the percentages are of those energies' mean size.", "method": "Plane-wave PAW DFT in our DFT code. rev-vdW-DF2 made the structures and vibrations, from starts that learned potentials proposed, and r²SCAN+rVV10, optB88-vdW and RPBE are single points on those structures. optB88-vdW is close kin to rev-vdW-DF2, so their agreement shows little, and RPBE has no dispersion, so it binds large fragments too weakly. A star marks what is adsorbed. Each fragment is alone in its cell on a clean face, where a film that grows is crowded and rough. Energies are electronic, with no zero-point energy unless they say so. The slab is Al48Ru36, with its lowest 48 atoms held, in a cell of 1.07 nm² by 25 Å, with a dipole correction. Its k-mesh is 2×2 shifted for structures and 3×3 for energies, which are extrapolated from a Gaussian smearing of 0.2 eV. Each energy had a search for lower electronic states. rev-vdW-DF2's also tested for a magnet, and the other methods have spin only where it found one. Wavenumbers are with the slab held still, so by the reduced mass the stretch of a bond to one of its atoms is too low, by up to about half where that atom is much the lighter. Reactants and products are each at their lowest found, and apart, from runs that aren't among those timed here. Free molecules and solids were relaxed in rev-vdW-DF2 too, in cells and meshes of their own, and each method has one cutoff for them and the slab. Atoms count as bonded within 1.22 times the sum of their covalent radii plus 0.1 Å, and hollows of different stacking aren't told apart.", "search": "The learned potential PET-MAD began 18 scans and 40 guesses with the bonds half made, and refined the lowest, which it also tried at 24 other places. Another learned potential climbed from 32 copies of the lowest tops. DFT tried 1 of the lowest paths, and a lower one may exist. Moves between sites and conformers are taken to be faster than the step. One calculator jumped between all these structures, which is the likely cause of any warning on its trajectory's energy.", "known_errors": ["Against 15 barriers of small molecules on Ru, Rh, Ir and NiAl, derived from measurements (three are those of functionals that match molecular beams, one of them RPBE), the mean absolute error was 0.41 eV (46% of the mean size) in rev-vdW-DF2, 0.50 (55%) in r²SCAN+rVV10, 0.35 (39%) in optB88-vdW and 0.16 (18%) in RPBE. On average rev-vdW-DF2 put the 7 from the gas 0.56 eV (77%) too low, the 5 splittings on the surface 0.29 eV (31%) too low and the 3 recombinations 0.28 eV (22%) too high. In rev-vdW-DF2, 29 differences between them of over 0.2 eV (0.87 on average) were 58% off, and 86% had the right sign. So rev-vdW-DF2 missed our pass mark (0.2 eV and 25%, with differences under 50% off and 85% right in sign). RPBE met it. Trends between faces are barely tested. No measured case had a halogen, a precursor or a large ligand, or was on Mo or a silicide.", "A random 162 steps were searched again on PET-MAD alone, about three times as hard and from another seed. In rev-vdW-DF2 its top was over 0.1 eV lower (about 14% of a typical barrier) in 24, and that much higher in 11. Only 10 of the lower ones were converged saddles that lead to the products, and those were at most 0.5 eV lower.", "As a test of the program alone, VASP made r²SCAN+rVV10 single points on the same structures for 1099 steps of smaller fragments without spin. Its barriers differed from our DFT code's by a mean 0.004 eV (0.6% of their mean size), and by at most 0.03."], "outcome": "The top is a saddle that was converged on DFT's forces, with a negative curvature along its mode. DFT relaxations from its two sides gave the structures before and after it. Those could stop at 0.05 eV/Å, so either may be a shelf and no true minimum.", "top_above_the_reactants_eV": {"rev-vdW-DF2": 1.38, "r²SCAN+rVV10": 1.44, "optB88-vdW": 1.45, "RPBE": 1.52, "range": "0.14 eV, 10% of their mean size (0.07 eV without RPBE)"}, "top_above_the_free_molecule_eV": {"rev-vdW-DF2": 0.39, "r²SCAN+rVV10": 0.37, "optB88-vdW": 0.41, "RPBE": 1.35, "range": "0.98 eV, 156% of their mean size (0.04 eV without RPBE)", "signs": "agree"}, "reaction_energy_eV": {"rev-vdW-DF2": -0.06, "r²SCAN+rVV10": 0.17, "optB88-vdW": -0.16, "RPBE": -0.04, "range": "0.33 eV, 307% of their mean size (0.33 eV without RPBE)", "signs": "differ"}, "rates": {"about": "By transition-state theory, at kT/h over the highest in free energy of the top and the two sides, with no tunnelling, diffusion or count of equivalent paths. Where two fragments meet, a constant is per site, and is to be multiplied by both coverages. The adsorbate's atoms vibrate harmonically on a rigid slab, with imaginary modes and those under 50 cm⁻¹ raised to that, which understates the entropy of what is loosely bound.", "°C": [200, 300, 400], "forward": {"rev-vdW-DF2_zero_point_change_to_the_top_eV": -0.18, "rev-vdW-DF2_prefactor_over_the_top_at_300_°C_per_s": "1.9e+12", "log10_rate_constant_per_s": {"rev-vdW-DF2": [-0.6, 1.7, 3.3], "r²SCAN+rVV10": [-1.1, 1.3, 3.0], "optB88-vdW": [-1.3, 1.1, 2.8], "RPBE": [-2.0, 0.5, 2.3], "range": [1.4, 1.2, 1.0], "range_without_RPBE": [0.7, 0.6, 0.5]}}, "backward": {"rev-vdW-DF2_zero_point_change_to_the_top_eV": -0.02, "rev-vdW-DF2_prefactor_over_the_top_at_300_°C_per_s": "5.9e+12", "log10_rate_constant_per_s": {"rev-vdW-DF2": [-2.3, 0.3, 2.2], "r²SCAN+rVV10": [-0.5, 1.9, 3.5], "optB88-vdW": [-4.2, -1.2, 0.9], "RPBE": [-3.6, -0.7, 1.3], "range": [3.7, 3.1, 2.6], "range_without_RPBE": [3.7, 3.1, 2.6]}}, "from_the_gas": {"about": "Of an ideal gas that is trapped at every collision, and then either leaves or takes this step, on 15 sites a nm².", "collisions_per_site_and_s_at_10_Pa": [11000.0, 9500.0, 8800.0], "log10_chance_per_collision": {"rev-vdW-DF2": [-7.7, -7.1, -6.6], "r²SCAN+rVV10": [-7.5, -6.9, -6.4], "optB88-vdW": [-7.9, -7.2, -6.7], "RPBE": [-17.9, -15.5, -13.7], "range": [10.4, 8.6, 7.3], "range_without_RPBE": [0.4, 0.3, 0.3]}}}, "in_rev-vdW-DF2": {"apart": {"N(CH3)3*": "N to 1 Al", "CH3N(CH2)CH3*": "C to 1 Al; N to 1 Al", "H*": "H to 1 Al"}, "along_the_path": {"before": {"eV_against_the_top_on_the_structures_mesh": -1.37, "parting_C10–H13_Å": 1.1, "bonded": "N to 1 Al"}, "top": {"eV_against_the_top_on_the_structures_mesh": 0.0, "parting_C10–H13_Å": 1.48, "bonded": "N to 1 Al; C to 1 Al; H to 1 Al"}, "after": {"eV_against_the_top_on_the_structures_mesh": -1.35, "parting_C10–H13_Å": 2.47, "bonded": "N to 1 Al; C to 1 Al; H to 1 Ru"}}, "at_the_top": {"bonds_to_the_slab_Å": {"N5–Al(s)": [2.17], "C10–Al(s)": [2.38], "H13–Al(s)": [1.81]}, "own_bonds_Å": {"C1–N5": 1.48, "N5–C6": 1.48, "N5–C10": 1.5}, "bader_charge_e": -0.68, "bader_charges_e": {"C1": 0.29, "N5": -1.1, "C6": 0.3, "C10": -0.09}, "work_function_eV": {"clean": 3.36, "with_it": 2.68}, "largest_move_of_a_slab_atom_Å": 0.14, "wavenumbers_cm-1": "1354i 72 103 112 195 217 276 279 354 422 431 510 557 780 948 952 988 1053 1069 1090 1161 1214 1229 1373 1376 1405 1416 1427 1435 1446 1451 2901 2912 2926 2975 2981 2988 3006 3016", "structure_Å": "C1 0.00 0.00 2.96; H2 0.10 0.29 4.02; H3 -0.43 -1.01 2.89; H4 0.99 0.00 2.49; N5 -0.87 0.95 2.24; C6 -2.18 0.99 2.93; H7 -2.83 1.74 2.46; H8 -2.68 0.01 2.84; H9 -2.05 1.25 3.99; C10 -0.28 2.33 2.20; H11 0.78 2.28 2.49; H12 -0.80 3.01 2.89; H13 -0.98 2.67 0.93; Al(s) -1.11 0.45 0.14; Al(s) 0.59 2.96 0.07"}}, "notes": ["No barrier was sought between the gas and its adsorbed state."], "run_times": ["a search for a fragment's poses with the learned potential PET-MAD (97 atoms): 583 s on 16 vCPUs (AMD EPYC).", "a search for a step's saddles with the learned potential PET-MAD (97 atoms): 989 s on 16 vCPUs (AMD EPYC).", "rev-vdW-DF2 search for a saddle and its ends in our DFT code, with the learned potential PET-MAD choosing the steps (97 atoms): 424 s on 16 vCPUs (AMD EPYC).", "rev-vdW-DF2 relaxation of a slab in our DFT code (84 atoms): 28 s on 16 vCPUs (AMD EPYC).", "rev-vdW-DF2 single point on a slab in our DFT code, with a search for lower electronic states, 3 runs (84 to 97 atoms): 19 to 242 s each on 16 vCPUs (AMD EPYC).", "r²SCAN+rVV10 single point on a slab in our DFT code, with a search for lower electronic states, 2 runs (84 to 97 atoms): 89 to 145 s each on 16 vCPUs (AMD EPYC).", "optB88-vdW single point on a slab in our DFT code, with a search for lower electronic states, 2 runs (84 to 97 atoms): 42 to 73 s each on 16 vCPUs (AMD EPYC).", "RPBE single point on a slab in our DFT code, with a search for lower electronic states, 2 runs (84 to 97 atoms): 21 to 39 s each on 16 vCPUs (AMD EPYC).", "searches for saddles and their ends with a learned potential, and not DFT (97 atoms): 5 s on one shared H100.", "rev-vdW-DF2 force constants of an adsorbate by finite differences in our DFT code, 3 runs (97 atoms): 359 to 461 s each on 16 vCPUs (AMD EPYC)."]}